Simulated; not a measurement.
{"what": "The passage of one Ta atom through monolayer 1H-WSe₂ with no defect, at 2% biaxial tension.", "series": ["Metals through monolayer 1H-WSe₂ with no defect, at 2% biaxial tension (the metal changes)", "Ta through monolayer 1H-WSe₂ with no defect, under biaxial tension (the strain changes)"], "method": "Plane-wave PAW DFT in our DFT code, with a smooth cutoff about 450 eV, Gaussian smearing of 0.01 eV, a dipole correction and a search for lower electronic states at each minimum and top. Structures, and every value that names no other method, are from r²SCAN+rVV10 on Γ alone, at its own lattice constant. The values of HSE06+rVV10, rev-vdW-DF2, RPBE are single points at those structures, and not their own minima or saddles. HSE06's rVV10 has our DFT code's own fitted damping. RPBE has no dispersion. Each value under energies includes the change that r²SCAN+rVV10 gave on a Γ-centred 3×3 k-mesh. The periodic cell is neutral, with one guest, and the sheet free-standing, with no substrate, metal film or field. Energies are static, with no zero-point or thermal terms, and with collinear spin and no spin–orbit coupling.", "search": "The learned potential PET-MAD-S 1.6 proposed the structures: it dropped the atom on up to ten spots of each face (or of one, where they're alike) and put it at 16 random places in the sheet, all within 2.5 Å of the cell's middle, and relaxed 9 ways through, of which 2 had their minima relaxed in DFT. The minima and tops given here were then relaxed in r²SCAN+rVV10, with every atom free and the cell fixed, the tops by a climbing elastic band. The atom was also dropped on any of the usual sites that those lacked, and straight over the potential's best landing, in r²SCAN+rVV10 itself. The path is the lowest over all those hops, which may be joined through copies by symmetry. Hops that looked far lower than the highest weren't climbed. No path was tried on which the atom stays behind in place of one of the sheet's, so a lower route may exist.", "lab_check": "The barriers are unchecked, as we found no measured one for a metal's passage through a known opening. Against related measurements, mostly on supported sheets or bulk crystals, r²SCAN+rVV10 missed two of our marks. Taking a top under the free atom's energy plus 0.3 eV as passable, it gave 4 of 5 reported outcomes (3 of them inferred with DFT's help), but not the only one that was blocked, Au at bilayer silica. For K on graphene it gave a binding 46% (0.46 eV) stronger, and a height just over 7% lower, than those on graphite, against marks of 25% and 7%. It met our marks on 6 bond lengths in graphene's holes (1.2% off on average; 4 are EXAFS fits of N-doped carbon powders) and on adatoms' sites and magnetism (5 of 6 right, but not Co's site).", "known_errors": "The search can miss a lower path or minimum. A second one, with other random starts and twice the effort, moved 5 of 58 random cases' barriers by over 0.1 eV: one down by 0.4 eV (53%), and four up by 8 to 14%. Another learned potential led DFT to a barrier over 0.1 eV lower in 2 of 27 (by 4 to 5%), and to such a deeper minimum in 1 of 28 (by 7% of its binding). Cells about twice as large moved 10 barriers by 0.05 eV on average (1.5% of their mean, but 45% of the smallest), and their binding energies by up to 7%, though the cases that depend most on the k-mesh weren't among them. In 4 cases VASP, on the same structures, differed by up to 0.02 eV in the barrier (at most 8%) and up to 0.13 eV in the binding energy (29% of that one).", "definitions": "A minimum counts if the guest has pulled none of the sheet's atoms from its place, or else only where no other was found. A landing is the lowest such one that an atom dropped from that side relaxed into, which can lie within the sheet, or at which the proposed paths stopped at over 2.2 Å from the middle on that side, if the way from there has the same top. A barrier is the path's top over that landing, so it leaves out the energy to get away again afterwards. The binding energy is the free atom's and the empty sheet's, less that of the deepest minimum that counts, which needn't lie on the path. A height is over the sheet's middle plane, as that lies about the atom. The solid metal is bcc Ta.", "doubts": ["Some of these results are doubtful; see the notes after them."], "empty_sheet": {"cell": "W27Se54", "unstrained_lattice_constant_A": 3.299, "faces_are_alike": true, "widest_straight_channel_radius_to_the_nuclei_A": 1.94, "cell_moment_muB": {"r²SCAN+rVV10": 0.0, "HSE06+rVV10": 0.0, "rev-vdW-DF2": 0.0, "RPBE": 0.0}, "highest_filled_and_lowest_empty_level_from_the_upper_vacuum_eV": {"r²SCAN+rVV10": [-5.44, -3.98], "HSE06+rVV10": [-5.65, -3.86]}}, "free_atom_moment_muB": {"r²SCAN+rVV10": 3.0, "HSE06+rVV10": 3.0, "rev-vdW-DF2": 3.0, "RPBE": 3.0}, "outcome": "A trap lies on the path, out of which the atom has to climb about 3.1 eV in r²SCAN+rVV10, more than the barrier from above. In r²SCAN+rVV10 the cell's moment is 5 μB at the upper landing and 3 at the top, so the barrier assumes that the spin changes freely on the way. In its deepest minimum the guest has opened a bond of the sheet, and pushed one W 1.6 Å from its site. That minimum still counts, as each atom keeps at least half of its bonds.", "energies": {"barrier_from_above_eV": {"r²SCAN+rVV10": 0.31, "HSE06+rVV10": 0.25, "rev-vdW-DF2": 0.22, "RPBE": 0.3}, "binding_energy_eV": {"r²SCAN+rVV10": 4.83, "HSE06+rVV10": 5.31, "rev-vdW-DF2": 4.52, "RPBE": 3.41}, "top_over_the_free_atom_eV": {"r²SCAN+rVV10": -1.78, "HSE06+rVV10": -1.71, "rev-vdW-DF2": -1.7, "RPBE": -0.99}, "top_over_the_deepest_minimum_eV": {"r²SCAN+rVV10": 3.05, "HSE06+rVV10": 3.6, "rev-vdW-DF2": 2.83, "RPBE": 2.42}, "deepest_minimum_over_the_solid_metal_eV": {"r²SCAN+rVV10": 3.47}, "top_over_the_solid_metal_eV": {"r²SCAN+rVV10": 6.52}}, "agreement": {"barrier_from_above": "The 4 functionals span 0.09 eV (29% of r²SCAN+rVV10's value), and agree on the sign.", "binding_energy": "The 4 functionals span 1.90 eV (39% of r²SCAN+rVV10's value), and agree on the sign.", "top_over_the_free_atom": "The 4 functionals span 0.79 eV (44% of r²SCAN+rVV10's value), and agree on the sign."}, "landing_from_above": {"height_A": 3.16, "nearest_neighbours_A": {"Se": [2.53, 2.53, 2.53], "W": [3.16]}, "guest_hirshfeld_moment_muB": 3.0, "guest_bader_charge_e": 0.73, "largest_move_of_a_sheet_atom_A": 0.12, "cell_moment_muB": {"r²SCAN+rVV10": 5.0, "HSE06+rVV10": 5.0, "rev-vdW-DF2": 5.0, "RPBE": 5.0}, "highest_filled_and_lowest_empty_level_from_the_upper_vacuum_eV": {"r²SCAN+rVV10": [-4.37, -3.96], "HSE06+rVV10": [-4.52, -3.8]}}, "deepest_minimum": {"height_A": -0.0, "nearest_neighbours_A": {"Se": [2.53, 2.53, 2.66, 2.66, 2.76, 2.76], "W": [2.6, 2.65, 2.76]}, "guest_hirshfeld_moment_muB": 0.17, "guest_bader_charge_e": 1.41, "sheet_bonds_opened": ["Se–W from 2.54 to 4.20 Å", "Se–W from 2.54 to 4.20 Å"], "sheet_bonds_made": ["Se–W from 4.22 to 2.67 Å", "Se–W from 4.22 to 2.67 Å"], "largest_move_of_a_sheet_atom_A": 1.61, "cell_moment_muB": {"r²SCAN+rVV10": 1.0, "HSE06+rVV10": 1.0, "rev-vdW-DF2": 1.0, "RPBE": 1.0}, "highest_filled_and_lowest_empty_level_from_the_upper_vacuum_eV": {"r²SCAN+rVV10": [-4.88, -4.37], "HSE06+rVV10": [-5.1, -4.3]}}, "top_of_the_path": {"height_A": 2.92, "nearest_neighbours_A": {"Se": [2.44, 2.48, 2.56], "W": [2.93]}, "guest_hirshfeld_moment_muB": 2.21, "guest_bader_charge_e": 0.89, "largest_move_of_a_sheet_atom_A": 0.42, "cell_moment_muB": {"r²SCAN+rVV10": 3.0, "HSE06+rVV10": 3.0, "rev-vdW-DF2": 3.0, "RPBE": 3.0}, "about_the_moments": "On the finer k-mesh r²SCAN+rVV10 gives the cell 5.0 μB, so these moments, and the splitting of any levels, come partly from the coarser one.", "highest_filled_and_lowest_empty_level_from_the_upper_vacuum_eV": {"r²SCAN+rVV10": [-4.24, -3.91], "HSE06+rVV10": [-4.44, -3.72]}, "energy_of_bending_the_sheet_alone_eV": 0.9}, "path": {"about": "From above to below, in r²SCAN+rVV10, without the finer mesh. Energies count from the landing from above, and the images' include the smearing's entropy.", "steps": [{"minimum_eV": 0.0, "height_A": 3.16, "nearest_neighbours_A": {"Se": [2.53, 2.53, 2.53], "W": [3.16]}}, {"hop": "climbed", "top_eV": 0.3, "images_height_A": [3.16, 2.92, 2.18, 1.9, 1.65], "images_eV": [0.0, 0.3, -0.28, -0.75, -1.09], "images_cell_moment_muB": [5.0, 3.0, 1.0, 1.0, 1.0]}, {"minimum_eV": -1.09, "height_A": 1.65, "nearest_neighbours_A": {"W": [2.42, 3.0, 3.03], "Se": [2.44, 2.44, 2.73, 2.74]}}, {"hop": "climbed", "top_eV": -0.79, "images_height_A": [1.65, 1.33, 1.07, 0.97, 0.57, 0.16, -0.0], "images_eV": [-1.09, -0.79, -1.12, -1.32, -1.84, -2.61, -2.84], "images_cell_moment_muB": [1.0, 1.0, 1.0, 1.0, 1.0, 1.0, 1.0]}, {"minimum_eV": -2.84, "height_A": -0.0, "nearest_neighbours_A": {"Se": [2.53, 2.53, 2.66, 2.66, 2.76, 2.76], "W": [2.6, 2.65, 2.76]}}, {"hop": "climbed", "top_eV": -0.79, "images_height_A": [-0.0, -0.04, -0.18, -0.38, -0.74, -1.07, -1.33, -1.65], "images_eV": [-2.84, -2.59, -1.49, -1.31, -1.24, -1.09, -0.79, -1.09], "images_cell_moment_muB": [1.0, 1.0, 1.0, 1.0, 1.0, 1.0, 1.0, 1.0]}, {"minimum_eV": -1.09, "height_A": -1.65, "nearest_neighbours_A": {"W": [2.42, 3.0, 3.03], "Se": [2.44, 2.44, 2.73, 2.74]}}, {"hop": "a copy of another by symmetry", "top_eV": 0.3, "images_height_A": [-1.65, -1.9, -2.18, -2.92, -3.16], "images_eV": [-1.09, -0.75, -0.28, 0.3, 0.0], "images_cell_moment_muB": [1.0, 1.0, 1.0, 3.0, 5.0]}, {"minimum_eV": 0.0, "height_A": -3.16, "nearest_neighbours_A": {"Se": [2.53, 2.53, 2.53], "W": [3.16]}}]}, "structures": {"about": "Cartesian positions in Å, from r²SCAN+rVV10, of the guest and of 24 of the sheet's atoms about its way.", "cell": [[15.143, 8.743, 0.0], [-15.143, 8.743, 0.0], [0.0, 0.0, 17.0]], "empty": ["W 3.37 1.94 0.00", "W 0.00 1.94 0.00", "Se 1.68 0.97 1.64", "Se 1.68 0.97 -1.64", "Se 0.00 3.89 1.64", "Se 0.00 3.89 -1.64", "W -3.36 -3.89 0.00", "Se -1.68 -4.86 1.64", "Se -1.68 -4.86 -1.64", "W 0.00 -3.89 0.00", "W -1.68 -0.97 0.00", "Se 0.00 -1.94 1.64", "Se 0.00 -1.94 -1.64", "W 1.68 -0.97 0.00", "Se 3.37 -1.94 1.64", "Se 3.37 -1.94 -1.64", "W -5.05 -0.97 0.00", "Se -3.37 -1.94 1.64", "Se -3.37 -1.94 -1.64", "Se -5.05 0.97 1.64", "Se -5.05 0.97 -1.64", "W -3.37 1.94 0.00", "Se -1.68 0.97 1.64", "Se -1.68 0.97 -1.64"], "landing_from_above": ["Ta -1.68 -0.97 3.23", "W 3.37 1.95 0.00", "W 0.03 1.95 0.01", "Se 1.70 0.98 1.66", "Se 1.69 0.97 -1.64", "Se 0.01 3.91 1.64", "Se 0.00 3.88 -1.65", "W -3.36 -3.91 0.01", "Se -1.68 -4.88 1.66", "Se -1.68 -4.86 -1.64", "W 0.00 -3.91 0.01", "W -1.68 -0.97 0.07", "Se 0.08 -1.99 1.72", "Se -0.01 -1.93 -1.59", "W 1.71 -0.95 0.01", "Se 3.39 -1.94 1.64", "Se 3.36 -1.94 -1.65", "W -5.07 -0.96 0.01", "Se -3.45 -1.99 1.72", "Se -3.35 -1.93 -1.59", "Se -5.07 0.98 1.66", "Se -5.05 0.97 -1.64", "W -3.39 1.95 0.01", "Se -1.68 1.06 1.72", "Se -1.68 0.95 -1.59"], "deepest_minimum": ["Ta -0.33 -0.31 0.00", "W 3.33 1.88 0.00", "W -0.02 2.31 0.00", "Se 1.60 0.87 1.57", "Se 1.60 0.87 -1.57", "Se 0.00 4.09 1.73", "Se 0.00 4.09 -1.73", "W -3.40 -3.97 0.00", "Se -1.66 -4.83 1.65", "Se -1.66 -4.83 -1.65", "W 0.09 -3.99 0.00", "W -3.09 -0.19 0.00", "Se 0.25 -2.09 1.70", "Se 0.25 -2.09 -1.70", "W 2.08 -1.28 0.00", "Se 3.62 -2.10 1.75", "Se 3.62 -2.10 -1.75", "W -5.40 -1.28 0.00", "Se -3.54 -2.03 1.65", "Se -3.54 -2.03 -1.65", "Se -4.95 0.89 1.58", "Se -4.94 0.89 -1.58", "W -3.33 2.37 0.00", "Se -1.70 1.22 1.69", "Se -1.70 1.22 -1.69"], "top_of_the_path": ["Ta -1.80 -0.84 3.04", "W 3.38 1.95 -0.01", "W 0.07 1.97 0.03", "Se 1.73 0.99 1.68", "Se 1.69 0.98 -1.64", "Se 0.04 3.94 1.64", "Se 0.00 3.88 -1.65", "W -3.36 -3.94 0.00", "Se -1.68 -4.90 1.65", "Se -1.68 -4.86 -1.66", "W -0.01 -3.92 0.01", "W -1.73 -1.06 0.12", "Se 0.07 -1.99 1.72", "Se -0.02 -1.92 -1.56", "W 1.72 -0.93 0.02", "Se 3.39 -1.95 1.64", "Se 3.35 -1.93 -1.64", "W -5.07 -0.94 0.03", "Se -3.50 -2.08 1.73", "Se -3.37 -1.95 -1.58", "Se -5.08 0.98 1.70", "Se -5.03 0.98 -1.61", "W -3.40 1.97 0.07", "Se -1.64 1.30 1.90", "Se -1.68 0.91 -1.48"]}, "notes_on_the_results": {"doubts": ["The top is a crossing of two electronic states, and not a smooth saddle. Other functionals would put that crossing elsewhere, so their single points there are probably too low."]}, "run_times": ["relaxation with r²SCAN+rVV10 in our DFT code (3 atoms): 8 s on 8 vCPUs (AMD EPYC).", "starting structures, relaxed by the learned potential PET-MAD-S 1.6 (81 atoms): 60 s on 4 vCPUs (AMD EPYC).", "r²SCAN+rVV10 relaxations in our DFT code, with searches for lower electronic states, 14 runs (81 to 82 atoms): 211 to 4,302 s each on 16 vCPUs (AMD EPYC, AMD EPYC 9755, Intel Xeon).", "a search for resting places and paths, by the learned potential PET-MAD-S 1.6 (82 atoms): 1,742 s on 8 vCPUs (AMD EPYC).", "r²SCAN+rVV10 climbing elastic band in our DFT code, with a search for lower electronic states at its top, 8 runs (82 atoms): 1,595 to 6,895 s each on 16 vCPUs (AMD EPYC, AMD EPYC 9755, Intel Xeon).", "single points in our DFT code, with searches for lower electronic states, by r²SCAN+rVV10, rev-vdW-DF2, RPBE, 5 runs (1 to 82 atoms): 84 to 4,210 s each on 16 vCPUs (AMD EPYC, AMD EPYC 9755, Intel Xeon).", "HSE06+rVV10 single point in our DFT code, started from r²SCAN+rVV10's, with searches for lower electronic states, 3 runs (82 atoms): 84 to 98 s each on one H100.", "single points in our DFT code, with searches for lower electronic states, by r²SCAN+rVV10 (81 atoms): 229 s on 16 vCPUs (Intel Xeon).", "HSE06+rVV10 single point in our DFT code, started from r²SCAN+rVV10's, with searches for lower electronic states, 2 runs (1 to 81 atoms): 16 to 38 s each on one H200.", "r²SCAN+rVV10 relaxation of the solid metal in our DFT code (1 atoms): 20 s on 8 vCPUs (AMD EPYC)."]}